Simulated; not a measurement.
{"formula": "Bi12TiO20", "space_group": "I23", "property": "the elastic constants, and the bulk, shear and Young's moduli, in HSE06", "method": {"name": "small strains in HSE06, starting from the crystal as relaxed in HSE06", "program": "dft", "run_in": "HSE06", "as_run": ["The DFT code strained the relaxed crystal in HSE06. Its stresses are corrected for a coarse k-mesh by runs of r²SCAN."], "in_general": "The crystal is relaxed in HSE06, with D3 dispersion if its ground state is in HSE06+D3 or has layers, chains or molecules, and strained slightly along each independent direction, in its magnetic order. Each cell's atoms are relaxed on a coarse k-mesh, and r²SCAN's change of stress on a fine one corrects for that, except in magnetic, correlated or nearly gapless insulators. The moduli are Hill's means at 0 K. The DFT code relaxes the crystal and each strained cell's atoms, and gives the stresses. Our own scripts combine them and fit the constants."}, "notes": ["The DFT code strained the relaxed crystal in HSE06. Its stresses are corrected for a coarse k-mesh by runs of r²SCAN."], "values": {"bulk_modulus_in_HSE06_in_GPa": 56, "shear_modulus_in_HSE06_in_GPa": 27, "Young's_modulus_in_HSE06_in_GPa": 69}, "structure": {"cell": {"a": 10.24}, "sites": [["Bi", "24f", 0.0174, 0.1773, 0.3185], ["Ti", "2a", 0, 0, 0], ["O", "8c", 0.1926, 0.1926, 0.1926], ["O", "8c", 0.3974, 0.3974, 0.3974], ["O", "24f", 0.0129, 0.3663, 0.7432]], "relaxed_in": "HSE06", "starting_structure": "a calculated one from the Materials Project"}, "notes_on_the_results": {"notes": ["Elastic constants in GPa (atoms relaxed under strains of about 1%): C₁₁ = 117, C₁₂ = 24.9, C₄₄ = 18.1.", "A polycrystal, by Hill's mean: bulk modulus 55.6 GPa, shear modulus 26.6 GPa, Young's modulus 68.9 GPa, Poisson's ratio 0.29.", "Held at HSE06's lattice and not its own, and with its atoms relaxed, r²SCAN gives a bulk modulus of 58.9 GPa and a shear modulus of 30.3 GPa."]}, "run_times": {"this_calculation": ["r²SCAN relaxation in a fixed cell for the elastic constants, 3 runs (33 atoms, 32 k-points): from 49 s (7 steps) to 3.9 min (8 steps) on 16 vCPUs, summing to 7.7 min.", "HSE06 relaxation in a fixed cell for the elastic constants, 2 runs (33 atoms, 2×2×2 k-mesh, 8 steps): 12 to 13 min each on 16 vCPUs (AMD EPYC).", "r²SCAN single point for the elastic constants, 2 runs (33 atoms, 2×2×2 k-mesh): 19 s each on 4 vCPUs (AMD EPYC).", "r²SCAN single point for the elastic constants, 2 runs (33 atoms, 32 k-points): 9 to 14 s each on 16 vCPUs (AMD EPYC).", "Together these used 8.9 vCPU-hours."]}}